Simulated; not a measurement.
{"formula": "CaZnFe(AsO4)2(O2)", "space_group": "P-1", "property": "phonon spectrum", "method": {"name": "harmonic phonons by finite displacements in r²SCAN+U", "program": "The DFT code for the forces and phonopy 4.13 for the interpolation, with our own scripts for the force constants and sums", "known_error": "In our tests of r²SCAN on magnetic insulators, mostly with a U, the highest optical frequency at Γ, without any longitudinal shift, was typically 1% from the measured one and at worst 35% (17 crystals), and the entropy, which lacks the spins' part, up to 22% too low (4)."}, "notes": ["The force constants are from frozen waves at 8 distinct wavevectors, on a superlattice that is at least 10 Å across.", "The LO–TO splitting is from Born charges and ε∞ found by perturbation theory with PBEsol+U, on the crystal as relaxed in PBEsol+U, with a U of 3.5 eV on Fe, so the longitudinal modes and the highest frequency are less sure than the rest.", "The sums over the modes are given whether or not the crystal survives to each temperature, and leave out anharmonicity, thermal expansion and the spins' part.", "An instability between the calculated wavevectors could be missed, as could a weak one to a uniform strain.", "The Debye temperature is that of a Debye spectrum with the same mean frequency, and can lie far from the usual one, which rests on the sound waves.", "The dispersion's lines are in the reciprocal axes of the conventional cell, and run from Γ up to the wave that doubles the primitive cell. A point with * is interpolated, which is least sure for the lowest branches, and can make a real mode imaginary. At ζ = 0 the longitudinal modes have their shift for that direction.", "Wavevectors q are in the reciprocal axes of the conventional cell.", "The remaining notes are on the crystal's structure and ground state.", "In our tests on oxides, the gap in r²SCAN with a U missed measured ones by 0.5 eV on average, and was about as often too wide as too narrow.", "r²SCAN+U can choose the wrong magnetic order, or give one to a crystal that really has none."], "values": {"has_imaginary_modes": false, "highest_frequency_cm-1": 1190, "optical_frequencies_at_gamma_cm-1": [83, 86, 103, 137, 140, 148, 166, 175, 186, 186, 192, 196, 199, 218, 242, 261, 271, 284, 288, 302, 304, 320, 351, 372, 386, 386, 415, 434, 465, 474, 475, 491, 505, 698, 707, 775, 799, 820, 823, 918, 927, 1186], "frequencies_at_zone_boundary_cm-1": {"q = (0, 0, 1/2)": [54, 63, 73, 86, 86, 101, 119, 138, 156, 162, 168, 171, 181, 192, 208, 217, 232, 250, 258, 272, 280, 288, 303, 320, 328, 344, 350, 395, 396, 414, 434, 470, 478, 479, 501, 545, 707, 711, 791, 799, 823, 829, 926, 949, 1186], "q = (1/2, 0, 1/2)": [62, 78, 88, 89, 102, 123, 130, 137, 145, 166, 170, 188, 194, 195, 216, 219, 231, 249, 262, 266, 287, 294, 297, 314, 317, 339, 360, 392, 400, 422, 442, 460, 486, 486, 500, 512, 706, 710, 795, 800, 833, 838, 912, 933, 1190], "q = (0, 1/2, 0)": [66, 83, 84, 86, 111, 120, 131, 135, 152, 164, 171, 181, 186, 198, 198, 220, 237, 244, 250, 256, 275, 279, 290, 303, 338, 344, 358, 392, 410, 415, 437, 458, 477, 497, 504, 520, 704, 741, 786, 818, 822, 833, 917, 930, 1181], "q = (1/2, 1/2, 0)": [66, 76, 89, 103, 118, 131, 132, 150, 157, 158, 174, 180, 186, 204, 204, 214, 223, 235, 256, 258, 279, 283, 302, 305, 318, 361, 367, 385, 424, 435, 446, 452, 469, 483, 490, 528, 712, 751, 776, 800, 831, 832, 921, 926, 1187], "q = (0, 1/2, 1/2)": [68, 78, 83, 95, 115, 115, 126, 129, 146, 164, 176, 182, 193, 196, 200, 231, 233, 236, 249, 261, 267, 289, 292, 308, 332, 333, 360, 394, 408, 425, 442, 459, 477, 498, 508, 508, 698, 750, 795, 815, 820, 829, 913, 930, 1181], "q = (1/2, 0, 0)": [70, 76, 88, 94, 100, 121, 137, 145, 154, 163, 170, 179, 186, 203, 212, 221, 242, 248, 256, 276, 277, 282, 293, 303, 341, 350, 355, 386, 406, 429, 441, 449, 479, 484, 504, 515, 706, 708, 781, 803, 829, 843, 916, 933, 1190], "q = (1/2, 1/2, 1/2)": [76, 79, 91, 103, 116, 126, 135, 146, 147, 170, 173, 177, 193, 201, 205, 216, 227, 249, 255, 257, 260, 284, 286, 305, 322, 362, 379, 406, 408, 429, 439, 445, 481, 497, 500, 507, 709, 756, 778, 798, 831, 832, 921, 925, 1187]}, "dispersion_cm-1": {"(ζ, 0, 0)": {"ζ = 0": [0, 0, 0, 84, 97, 107, 138, 140, 148, 166, 175, 186, 187, 196, 199, 214, 220, 260, 261, 273, 284, 293, 304, 307, 320, 351, 374, 386, 397, 415, 434, 469, 475, 479, 504, 505, 699, 707, 778, 799, 823, 836, 927, 927, 1186], "ζ = 1/4*": [43, 53, 92, 96, 101, 117, 124, 142, 148, 160, 166, 177, 187, 199, 211, 218, 226, 257, 265, 268, 282, 293, 297, 306, 328, 352, 362, 387, 400, 418, 438, 463, 477, 483, 503, 510, 702, 709, 780, 802, 826, 839, 920, 931, 1188], "ζ = 1/2": [70, 76, 88, 94, 100, 121, 137, 145, 154, 163, 170, 179, 186, 203, 212, 221, 242, 248, 256, 276, 277, 282, 293, 303, 341, 350, 355, 386, 406, 429, 441, 449, 479, 484, 504, 515, 706, 708, 781, 803, 829, 843, 916, 933, 1190]}, "(0, ζ, 0)": {"ζ = 0": [0, 0, 0, 83, 87, 111, 139, 140, 148, 166, 176, 186, 188, 193, 199, 199, 219, 254, 261, 272, 284, 292, 304, 311, 321, 351, 373, 386, 408, 415, 434, 474, 475, 484, 494, 505, 707, 716, 799, 802, 821, 823, 924, 927, 1186], "ζ = 1/4*": [49, 54, 84, 92, 108, 115, 126, 144, 151, 158, 167, 178, 183, 191, 197, 219, 233, 237, 252, 266, 283, 288, 300, 310, 327, 351, 362, 395, 398, 416, 436, 469, 475, 491, 500, 513, 704, 729, 791, 815, 820, 827, 920, 928, 1184], "ζ = 1/2": [66, 83, 84, 86, 111, 120, 131, 135, 152, 164, 171, 181, 186, 198, 198, 220, 237, 244, 250, 256, 275, 279, 290, 303, 338, 344, 358, 392, 410, 415, 437, 458, 477, 497, 504, 520, 704, 741, 786, 818, 822, 833, 917, 930, 1181]}, "(0, 0, ζ)": {"ζ = 0": [0, 0, 0, 84, 95, 123, 138, 148, 156, 166, 175, 186, 190, 194, 196, 199, 219, 245, 261, 272, 284, 288, 303, 304, 323, 351, 373, 386, 390, 415, 434, 467, 475, 488, 505, 535, 707, 709, 789, 799, 823, 827, 927, 945, 1186], "ζ = 1/4*": [33, 40, 47, 84, 100, 109, 128, 142, 155, 164, 172, 178, 185, 194, 202, 213, 227, 237, 269, 273, 275, 293, 300, 311, 323, 348, 364, 391, 393, 415, 434, 469, 476, 484, 503, 540, 707, 710, 790, 799, 823, 828, 927, 947, 1186], "ζ = 1/2": [54, 63, 73, 86, 86, 101, 119, 138, 156, 162, 168, 171, 181, 192, 208, 217, 232, 250, 258, 272, 280, 288, 303, 320, 328, 344, 350, 395, 396, 414, 434, 470, 478, 479, 501, 545, 707, 711, 791, 799, 823, 829, 926, 949, 1186]}}, "density_of_states": {"bin_width_cm-1": 100, "percent_of_modes": [9, 22, 20, 12, 14, 4, 0, 7, 6, 4, 0, 2]}, "mean_frequency_cm-1": 385, "mean_frequency_by_element_cm-1": {"Ca": 168, "Zn": 168, "Fe": 238, "As": 324, "O": 455}, "debye_temperature_of_the_mean_frequency_K": 738, "widest_gap_cm-1": 231, "branch_groups": [{"branches": 36, "range_cm-1": [0, 545], "kinetic_energy_percent": {"O": 61, "As": 14}}, {"branches": 2, "range_cm-1": [697, 762], "kinetic_energy_percent": {"O": 87, "As": 12}}, {"branches": 4, "range_cm-1": [775, 843], "kinetic_energy_percent": {"O": 88, "As": 11}}, {"branches": 2, "range_cm-1": [912, 950], "kinetic_energy_percent": {"O": 82, "As": 18}}, {"branches": 1, "range_cm-1": [1181, 1190], "kinetic_energy_percent": {"O": 100}}], "zero_point_energy_meV_per_atom": 71.5, "vibrational_free_energy_meV_per_atom": {"50 K": 71, "100 K": 70, "200 K": 60, "298 K": 43, "600 K": -45, "1000 K": -215}, "vibrational_entropy_J_per_K_mol_atoms": {"50 K": 1.4, "100 K": 5.2, "200 K": 13.3, "298 K": 20.0, "600 K": 34.6, "1000 K": 46.6}, "isochoric_heat_capacity_J_per_K_mol_atoms": {"50 K": 3.1, "100 K": 8.3, "200 K": 15.0, "298 K": 18.5, "600 K": 22.7, "1000 K": 24.0}, "isochoric_specific_heat_at_298_K_J_per_g_K": 0.59, "mean_on_site_force_constant_N_per_m": {"Ca": 93, "Zn": 148, "Fe": 239, "As": 767, "O": 267}, "rms_displacement_along_one_axis_at_298_K_Å": {"Ca": 0.122, "Zn": 0.098, "Fe": 0.083, "As": 0.076, "O": 0.099}, "rms_displacement_along_one_axis_at_0_K_Å": {"Ca": 0.058, "Zn": 0.045, "Fe": 0.042, "As": 0.036, "O": 0.06}, "rms_displacement_by_axis_at_298_K_Å": {"Ca": {"a": 0.107, "b": 0.111, "c": 0.133}, "Zn": {"a": 0.09, "b": 0.108, "c": 0.109}, "Fe": {"a": 0.088, "b": 0.073, "c": 0.09}, "As": {"a": 0.076, "b": 0.074, "c": 0.078}, "O": {"a": 0.097, "b": 0.097, "c": 0.1}}}, "structure": {"cell": {"a": 5.202, "b": 5.258, "c": 7.41, "alpha": 73.66, "beta": 73.82, "gamma": 76.55}, "sites": [["Ca", "1a", 0, 0, 0], ["Zn", "1g", 0, 0.5, 0.5], ["Fe", "1f", 0.5, 0, 0.5], ["As", "2i", 0.4374, 0.4203, 0.7889], ["O", "2i", 0.0841, 0.0845, 0.4536], ["O", "2i", 0.2214, 0.665, 0.2491], ["O", "2i", 0.277, 0.2735, 1.0037], ["O", "2i", 0.3375, 0.3105, 0.6211], ["O", "2i", 0.3474, 0.7618, 0.7443]], "relaxed_in": "r²SCAN+U (U = 2.5 eV on Fe)", "starting_structure": "a calculated one from the Alexandria database"}, "ground_state": {"method": "r²SCAN+U", "program": "dft", "energy_above_hull_meV_per_atom": 88, "magnetic_order": "antiferromagnetic"}, "notes_on_the_results": {"notes": ["The optical frequencies at Γ are without the shift of the longitudinal modes, which takes none above the highest.", "The zone's boundary is listed only where a wave doubles the cell. The softest mode there has 31% of its kinetic energy on O, 27% on As, 24% on Zn and 18% on Fe.", "The forces are those of its calculated antiferromagnetic order at 0 K."]}, "run_times": {"this_property": ["r²SCAN+U single point, 227 runs (spin-polarised): from 42 s (30 atoms, 192 k-points) to 2.6 min (60 atoms, 96 k-points) on 16 vCPUs (AMD EPYC), summing to 6.2 h.", "PBEsol+U single point, 4 runs (30 atoms, spin-polarised): from 7 s (30 k-points) to 32 s (140 k-points) on 16 vCPUs (AMD EPYC), summing to 79 s.", "PBEsol+U search for the lowest filling of the orbitals (30 atoms, 12 k-points, spin-polarised, light settings): 19 s on 4 vCPUs (AMD EPYC).", "PBEsol+U relaxation (30 atoms, 60 k-points, spin-polarised, 6 steps): 27 s on 16 vCPUs (AMD EPYC).", "PBEsol+U single point with band energies, 3 runs (30 atoms, 140 k-points, spin-polarised): from 37 s (bands at 30 k-points) to 74 s (bands at 215 k-points) on 16 vCPUs (AMD EPYC), summing to 2.5 min.", "PBEsol+U DFPT permittivity and Born charges with their ground state (30 atoms, 140 k-points, further k-points of its own for the field's response, spin-polarised): 4.9 min on 16 vCPUs (AMD EPYC).", "phonopy, phonon spectrum and thermal properties from given force constants (15 atoms): 6 s on 4 vCPUs (AMD EPYC).", "phonopy, phonon density of states from given force constants (15 atoms): 3 s on 4 vCPUs (AMD EPYC).", "phonopy, phonon dispersion from given force constants (15 atoms): 2 s on 4 vCPUs (AMD EPYC).", "Together these used 102 vCPU-hours."]}}